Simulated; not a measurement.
{"material": "amorphous Hf₆₀La₄₀ oxynitride with 17% N", "nominal_atomic_percent": {"Hf": 22.56, "La": 15.04, "N": 10.61, "O": 51.79}, "how_its_cells_were_made": "The learned potential PET-MAD-S 1.6 cooled 6 melts of about 100 atoms (starting temperature 4400 to 4500 K) at 96 to 99 K/ps, with its pressure corrected to DFT's, to 45% of their starting temperature, and then to 300 K in a few ps. VASP, in r²SCAN+rVV10 without spin, then relaxed each glass's atoms and volume at 0 K. Springs kept the hot anions from pairing. So fast a quench leaves more disorder than a real glass has, and the composition may really crystallise or unmix.", "cell": "Number 6 of 6. One cell's values scatter about the glass's.", "atoms_in_the_cell": {"Hf": 22, "La": 14, "N": 10, "O": 50}, "structure": {"method": "A learned potential's quench, last relaxed in r²SCAN+rVV10 by our DFT code.", "cubic_cell_side_angstrom": 11.028, "positions_angstrom": {"Hf": [[2.48, 1.73, 0.15], [2.9, 2.32, 6.34], [1.43, 7.55, 7.46], [4.28, 5.51, 8.07], [9.54, 6.44, 8.09], [0.9, 4.9, 9.93], [2.76, 10.44, 5.43], [1.06, 10.34, 8.99], [1.19, 8.21, 3.52], [9.68, 4.92, 2.28], [6.91, 7.32, 9.77], [9.54, 6.77, 4.7], [1.01, 4.95, 5.7], [5.18, 2.34, 8.62], [4.74, 9.26, 3.51], [10.86, 10.26, 6.09], [4.55, 4.5, 0.22], [7.04, 3.25, 2.84], [10.49, 2.52, 8.36], [1.15, 0.15, 2.65], [9.63, 1.41, 0.85], [3.93, 2.29, 3.09]], "La": [[10.09, 2.2, 4.75], [8.03, 4.04, 10.33], [8.81, 9.9, 3.25], [6.45, 6.62, 2.12], [3.46, 7.74, 0.22], [10.44, 7.85, 0.37], [7.31, 4.14, 6.33], [6.54, 7.94, 6.13], [1.81, 5.12, 2.28], [8.36, 10.63, 9.16], [4.07, 5.52, 4.76], [4.69, 9.94, 8.52], [5.88, 0.01, 0.83], [6.4, 0.62, 5.72]], "N": [[4.12, 3.6, 7.2], [3.07, 0.84, 1.93], [2.6, 5.94, 6.94], [10.89, 6.42, 6.45], [8.81, 3.11, 1.67], [0.02, 5.09, 0.66], [0.97, 0.42, 4.72], [9.21, 1.99, 9.9], [10.67, 4.62, 4.05], [2.68, 9.58, 3.46]], "O": [[7.73, 5.67, 8.68], [6.39, 10.39, 3.57], [5.22, 7.46, 4.08], [2.66, 0.09, 10.04], [3.91, 1.18, 4.83], [10.16, 4.59, 8.91], [8.35, 6.38, 6.32], [9.09, 10.93, 5.42], [4.32, 0.96, 7.38], [1.93, 0.02, 7.18], [10.46, 8.63, 4.73], [0.36, 6.8, 9.24], [5.99, 0.69, 9.64], [5.57, 4.32, 9.36], [1.71, 8.74, 5.8], [5.34, 3.87, 3.84], [6.33, 4.27, 1.13], [5.04, 8.84, 1.58], [8.74, 8.06, 9.03], [7.68, 2.42, 4.58], [10.98, 9.04, 7.71], [6.42, 9.21, 10.18], [0.13, 9.48, 2.24], [10.55, 0.54, 7.84], [4.64, 9.63, 5.66], [2.99, 5.45, 10.04], [5.45, 6.48, 10.92], [5.74, 1.8, 2.33], [3.15, 3.44, 1.47], [8.25, 10.93, 0.88], [7.91, 5.16, 3.4], [1.04, 3.12, 6.7], [1.81, 6.38, 4.25], [5.28, 7.45, 8.42], [10.68, 10.01, 10.34], [10.1, 0.81, 2.83], [4.02, 5.88, 1.83], [8.17, 6.66, 0.41], [1.65, 7.43, 1.59], [6.84, 10.01, 7.34], [9.39, 3.14, 6.8], [2.61, 3.51, 4.51], [5.56, 5.81, 6.47], [10.09, 6.96, 2.67], [1.19, 2.89, 9.63], [7.92, 7.9, 4.16], [6.85, 2.27, 7.53], [4.2, 2.54, 10.46], [2.4, 8.69, 8.94], [0.64, 1.39, 0.96]]}}, "density": {"method": "The volume that VASP's r²SCAN+rVV10 gave after the learned potential's quench.", "known_error": "It was 4% from the measured density (root mean square) in 45 oxide glasses and dense films.", "g_per_cm3": 8.43}, "thermal_conductivity": {"method": "Calculated by the harmonic theory of Allen and Feldman, in r²SCAN+rVV10 without spin, by our plane-wave PAW DFT code. That relaxed the cell's atoms again at its volume, to 0.003 eV/Å, and found its force constants by perturbation theory, at 500 eV and Γ. They were interpolated to 4×4×4 wavevectors, with the long-ranged forces of the Born charges. A mode's diffusivity sums its couplings to the others by the heat flux, and we gave that sum's delta function a Gaussian's standard deviation of 1 meV, which is four spacings of the lower half of the modes. The modes have Bose–Einstein statistics, and the structure is frozen at every temperature. Anharmonicity, the long free paths of sound waves, any electrons' heat and a film's interfaces are left out.", "known_error": "It usually reads low, and it failed its check on films. For about 55 bulk oxide glasses at room temperature, it gave a median 0.8 of the measured value, and 0.65 to 1.1 for eight in ten. About a quarter of those were measured as diffusivities, which we multiplied by our own heat capacities. For 19 oxide and nitride films the median was 0.8 too, but that range was 0.5 to 1.6, and it predicted the changes between one laboratory's films no better than assuming none. In–Zn and In–Ga–Zn oxides read 0.45 to 0.75, and no oxide of Hf or Zr could be checked. Other temperatures are nearly unchecked, and the cold values can be much lower still, as Si₃N₄'s was at 100 K.", "at_300_k_w_per_m_k": 0.81, "along_x_y_and_z_at_300_k_w_per_m_k": [0.813, 0.815, 0.802], "by_temperature_w_per_m_k": {"100 K": 0.427, "150 K": 0.575, "200 K": 0.683, "250 K": 0.758, "300 K": 0.81, "400 K": 0.873, "500 K": 0.908, "600 K": 0.928}}, "dielectric_response": {"method": "Perturbation theory in r²SCAN+rVV10 by our DFT code, on a shifted 2×2×2 mesh, with the ions' part from the harmonic modes at Γ. One soft mode can dominate that part in a cell.", "known_error": "These weren't themselves checked against measurements. In 356 oxide cells both constants were a median 2% above those of a method in VASP, whose static constant erred by about 25% against measured oxides. That one was 1.6 to 1.8 times too high for five of nine films with much La or Zr, and only 0.4 to 0.6 of the four highest measured constants, those of Nb₂O₅, SrTa₂O₆, LaLuO₃ and a bismuth borate.", "electronic_dielectric_constant": 4.9, "static_dielectric_constant": 26.8, "mean_born_charges_e": {"Hf": 4.8, "La": 4.25, "N": -3.2, "O": -2.66}}, "run_times": ["r²SCAN+rVV10 relaxation, perturbation theory with a field and Allen–Feldman sums in our DFT code (96 atoms): 1,302 s on 16 vCPUs (Intel Xeon)."]}